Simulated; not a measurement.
{"formula": "VFeZn2", "space_group": "I4/mmm", "property": "orbital make-up of the electronic states", "method": {"name": "r²SCAN, with Löwdin's projections of the states", "program": "our DFT code", "known_error": "In our tests on 61 crystals, our DFT code and VASP agreed within 0.05 eV on a centre and 1 point on a share nine times in ten, but another choice of orbitals often changes a share by 10 to 60% of itself, and typically moves a centre by 0.1 eV, or by 0.3 for an early metal's d and 0.7 for a metal's p."}, "notes": ["Our DFT code projects the states on free atoms' orbitals, made orthogonal by Löwdin's method, and our own script averages over energy, so counts and shares are approximate.", "A shell's centre is the mean energy of the middle 80% of its filled states, over all its element's atoms, and its marks are the means around their 10% and 90% points. Its count includes its share of the bonds, so a formally empty shell has one too.", "In our tests against measurement (in arXiv:1505.05245 and arXiv:2007.11150), r²SCAN put the d states of Zn and Cd 1.6 to 3.2 eV too high.", "Energies are from the Fermi level, and states are counted down to −12 eV, or −17 for V 3d and Zn 3d. A shell may have gaps between its marks, so its centre is a mean and needn't be a level. Weight in a distant band can pull a mark far out, and the centre too.", "Densities of states are of both spins, and are converged to about 5%, except beside narrow peaks and in dips. Those at the Fermi level are averaged over about 0.1 eV, so beside a steep edge they take in its tail.", "The rest of the states lies in shells that aren't named, such as most elements' outer s, or in no orbital, as between the atoms. Most metals' empty p shells aren't projected on, so their neighbours' counts and shares take in part of that weight.", "The remaining notes are on the crystal's structure and ground state.", "r²SCAN puts the magnetic metals Cr, Fe and Co too low in energy beside many of their compounds, so one that has been made can seem unstable, most of all where that element is among its competing phases.", "r²SCAN can give a metal moments that are too large, or that the real one lacks, and can choose the wrong order."], "caution": "The crystal's structure or ground state is in some doubt; see the notes after the results.", "structure": {"cell": {"a": 4.209, "c": 11.899}, "sites": [["V", "4e", 0, 0, 0.138], ["Fe", "4d", 0, 0.5, 0.25], ["Zn", "4c", 0, 0.5, 0], ["Zn", "4e", 0, 0, 0.3704]], "relaxed_in": "r²SCAN", "starting_structure": "a calculated one from the Alexandria database"}, "values": {"filled_shells": {"V 3d": {"electrons_per_atom": 4.2, "centre_eV": -1.88, "lower_mark_eV": -4.4, "upper_mark_eV": -0.5}, "Fe 3d": {"electrons_per_atom": 6.8, "centre_eV": -2.87, "lower_mark_eV": -4.4, "upper_mark_eV": -1.1}, "Zn 3d": {"electrons_per_atom": 10.0, "centre_eV": -7.64, "lower_mark_eV": -8.1, "upper_mark_eV": -7.1}}, "states_at_the_fermi_level_per_eV_per_atom": 0.47, "mean_states_per_eV_per_atom_in_ranges_from_the_fermi_level": {"−1.5 to 0 eV": 0.62, "−0.3 to 0 eV": 0.46, "0 to 0.3 eV": 0.42, "0 to 1.5 eV": 0.75}, "shares_at_the_fermi_level_percent": {"V 3d": 52, "Fe 3d": 25, "Zn 3d": 1, "the rest": 22}, "states_at_the_fermi_level_per_eV_per_atom_of_its_element": {"V 3d": 0.99, "Fe 3d": 0.47, "Zn 3d": 0.013}}, "ground_state": {"method": "r²SCAN", "program": "our DFT code", "energy_above_hull_meV_per_atom": 47, "magnetic_order": "ferrimagnetic"}, "notes_on_the_results": {"notes": ["Within 1.5 eV of the Fermi level the density of states, per eV and atom and averaged over about 0.1 eV, is highest (1.45) at the upper end of that range. Within 1.5 eV of the Fermi level it is lowest (0.39) at +0.25 eV.", "The remaining notes are on the crystal's structure and ground state.", "The crystal's relaxation moved far from the starting structure."]}, "run_times": {"this_property": ["Our DFT code, r²SCAN single point with density of states (8 atoms, 9×9×9 k-mesh, 17×17×17 k-mesh for the density of states, spin-polarised): 43 s on 16 vCPUs (AMD EPYC)."]}}